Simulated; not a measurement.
{"property": "core-level binding energies and their shifts (XPS)", "surface": "amorphous Al₂O₃ with 7.2 F per nm²", "species": "HCOOH (formic acid), adsorbed whole. 1 of its O is bonded to 1 Al of the surface. It donates 1 hydrogen bond.", "structure_from": "r²SCAN+rVV10 in our DFT code relaxed it, after a search with a learned potential. It's the lowest structure found in which the adsorbate stays whole, and its reactions, which may lead lower, weren't searched for. In that functional it lies at -1.76 eV from the clean slab and the free adsorbate.", "slab": "The slab was cut from a glass that the learned potential PET-MAD-S 1.6 quenched from the melt, and that r²SCAN+rVV10 relaxed to zero stress. Its lower part is held, and carries three split water molecules. That potential placed the water, and annealed the slab, and r²SCAN+rVV10 then chose among several forms. The top's F atoms took the places of the hydroxyls from four split water molecules. Here its cell has 36 Al, 55 O, 8 F, 8 H and C in all, on 1.11 nm², which makes 0.90 of the added species per nm². This is one patch of 1.1 nm² of one glass, whose sites differ from each other and from other patches'. The clean face is metastable, as a rearranged form of a slab of 103 atoms lies about 1.2 eV lower in r²SCAN+rVV10.", "definition": "A binding energy is the energy that takes one electron out of that atom's core shell, with the other electrons relaxed and the nuclei held, as in the main line of an X-ray photoelectron spectrum (XPS). It counts from the clean face's vacuum level, with the substrate's own lines held where they are on the clean face, as spectra are aligned in practice. A measured spectrum counts from the sample's Fermi level, and so lies several eV lower, so it's the distances between the lines here, the substrate's included, that compare with one. A shift is this line less the other, so that a positive one is a higher binding energy. Its initial-state part is the change in the depth of the shell's Kohn–Sham level without a hole, and its final-state part is the rest, which is negative where the hole is better screened. Satellites, multiplets and vibrations are left out.", "method": "Plane-wave PAW DFT in VASP 6.6.1, in r²SCAN, HSE06 and PBEsol, all on that one structure, with a cutoff of 450 eV, real-space projectors, Gaussian smearing of 0.05 eV, the Γ point, and the Coulomb kernel cut off across the vacuum. The PAW files are Al_GW, O, F, H and C. Each energy is the difference of two self-consistent total energies, with and without the hole (ΔSCF). The hole is spherical and has no spin, and the rest of the core is frozen. The runs have no spin. The electron leaves the slab. Our own classical correction turns the thin slab, with a hole in every cell, into a thick solid with one hole. It treats the hole as a charge in a layered dielectric (after Komsa and Pasquarello, Phys. Rev. Lett. 110, 095505, 2013), whose permittivity is the slab's own answer to a field in r²SCAN. With a hole the bands' fillings are held, with few or no empty bands, so VASP's warnings of too few bands and of their order are expected. The energy is minimised until a step gains under 3 meV, or for at most 16 steps (twice, if those still gain over 30), in PBEsol from the ground state's orbitals, and then in each other functional from the last one's. That aims at the state which grows out of the ground state, though where the hole pulls an empty level down, electrons can drift into it. Charges are Bader's, from critic2, and count the hole's own. They're only a rough guide to a shift, since a hole makes its atom's basin swell, and the border between two atoms of one element moves easily. So a species' gain of Bader electrons overstates what the hole draws from the slab, most of all where its atom is bonded to the surface. A bond here is a distance within about 0.4 Å of the sum of two covalent radii.", "scale": "The calculation gives only differences, so each functional is made to match one measured line of each element, which no shift depends on: O 1s at 539.9 eV in H2O gas (as given by Ozaki et al., 2016); C 1s at 290.84 eV in CH4 gas (as given by Wang and Chong, 2025); Al 2p3/2 at 72.7 eV from the Fermi level in aluminium (as given by Preobrajenski et al., 2021), with HSE06 made to match r²SCAN on AlCl3 gas instead. ", "known_errors": "Our lab check was on OH, water and small molecules on oxides, half of them on TiO₂. r²SCAN missed 14 measured shifts between two lines of one element in one sample by 0.30 eV on average, or 11% of their mean size (HSE06 by 0.31 eV and PBEsol by 0.29 eV), and by 1.1 at most, and had the right sign in 14 of the 14 of 0.2 eV or more. It missed 4 distances between lines of unlike elements by 0.34 eV on average, or 0.16% (HSE06 by 0.26 eV and PBEsol by 0.53 eV), and by 0.5 at most. That met our own marks. It had no case like this one, with such a species on this sort of substrate, so these values' errors may be larger. The scale of Al is set in a metallic crystal, and carries over to other materials less well. On such scales r²SCAN's binding energies of gases were off from measurements by -0.1 to +0.1 eV for Sn, -1.2 to -0.3 eV for Ti, -1.1 to -0.3 eV for Cr, +0.3 to +0.4 eV for Fe and +0.2 to +0.9 eV for Co (at most 0.3%), and no other element was tested. A distance between such a line and another element's has that error too, and shifts between like compounds should be surer. On the molecules by which we chose the PAW files, r²SCAN's shifts differed on average from those of all-electron PySCF, whose whole core relaxes, by 0.03 eV for O (2%; 8 molecules; 0.05 eV in the final-state part alone), 0.05 eV for C (1%; 10 molecules; 0.03 eV in the final-state part alone) and 0.15 eV for Al (6%; 6 molecules; 0.09 eV in the final-state part alone). In tests on a few insulators and semiconductors, a line moved by 0.03 eV on average and 0.16 at most with the holes twice as far apart, at the same coverage (21 holes, in PBEsol); by 0.03 eV on average and 0.10 at most with a thicker slab (9 holes, in PBEsol); by 0.01 eV on average and 0.08 at most with a finer k-mesh (15 holes, in PBEsol); by 0.03 eV on average and 0.13 at most with a cutoff of 600 eV and exact projectors (9 holes, in r²SCAN). Between our thin slabs of one compound, the distance of the substrate's own lines from each other varies by up to about 0.4 eV (0.7 in SrTiO₃). No shift of a surface species from a free molecule was checked against measurements, and such a one also has the error of the face's vacuum level. The lines are for this coverage, and include the field of the species in the other cells. In three PBEsol tests outside metals, a quarter of the coverage moved a line by 0.14 to 0.37 eV, or 14 to 27% of the species' change to the vacuum level. A line also depends on its structure: bonds 0.02 Å shorter moved one molecule's Hf 4f by 0.22 eV.", "substrate": {"about": "Its own lines are of a hole on one atom near the clean slab's middle, which is only 5 Å under its outermost atoms, moved by their initial-state shifts to the mean of that element's atoms there.", "binding_energy_eV": {"Al 2p3/2": {"r²SCAN": 81.18, "HSE06": 81.2, "PBEsol": 80.92}, "O 1s": {"r²SCAN": 537.72, "HSE06": 537.72, "PBEsol": 537.74}}, "standard_deviation_of_those_atoms'_levels_in_r²SCAN_eV": {"Al": 0.41, "O": 0.36}, "electronic_permittivity_in_the_slab's_middle_in_r²SCAN": 2.7, "change_of_the_vacuum_level_from_the_clean_face's_in_r²SCAN_eV": -0.97}, "lines": [{"line": "O 1s", "atom": "O1", "which_is": "O in HCOOH, bonded to C, and to Al of the surface", "atoms_like_it_with_itself": 1, "bond_lengths_ang": {"C": [1.23], "surface Al": [1.89]}, "height_over_the_clean_face's_outermost_heavy_atom_ang": 0.1, "binding_energy_eV": {"r²SCAN": 540.49, "HSE06": 540.49, "PBEsol": 540.46}, "shifts": [{"from": "the substrate's own line", "eV": {"r²SCAN": 2.77, "HSE06": 2.78, "PBEsol": 2.72}, "initial-state_part_in_r²SCAN_eV": 1.76, "final-state_part_in_r²SCAN_eV": 1.01}, {"from": "free HCOOH's O bonded to C", "eV": {"r²SCAN": 1.61, "HSE06": 1.62, "PBEsol": 1.5}, "initial-state_part_in_r²SCAN_eV": 2.68, "final-state_part_in_r²SCAN_eV": -1.07}], "in_r²SCAN": {"bader_charge_without_and_with_the_hole_e": [-1.3, -0.73], "species'_gain_of_bader_electrons_with_the_hole": 0.1, "correction_for_the_hole's_images_already_included_eV": 3.04}}, {"line": "C 1s", "atom": "C2", "which_is": "C in HCOOH, bonded to H and 2 O", "atoms_like_it_with_itself": 1, "bond_lengths_ang": {"H": [1.09], "O": [1.23, 1.28]}, "height_over_the_clean_face's_outermost_heavy_atom_ang": 1.0, "rerun": "So r²SCAN and HSE06 were run again from r²SCAN's own ground state, which stops sooner, with less of that transfer, and those are the values here. Where a transfer is real, the first value may be the better one. PBEsol's correction for the images takes the new dipole too. At first r²SCAN gave 296.34 eV.", "doubt": "Its energy was slow to settle, probably as electrons drifted into a level that the hole pulls down. So every functional's value may include some or all of that transfer, and a measured line may be split, or lie higher. ", "binding_energy_eV": {"r²SCAN": 296.74, "HSE06": 297.05, "PBEsol": 296.39}, "shifts": [{"from": "free HCOOH's C bonded to H and 2 O", "eV": {"r²SCAN": 1.01, "HSE06": 1.14, "PBEsol": 0.8}, "initial-state_part_in_r²SCAN_eV": 2.55, "final-state_part_in_r²SCAN_eV": -1.54}], "in_r²SCAN": {"bader_charge_without_and_with_the_hole_e": [1.65, 0.59], "species'_gain_of_bader_electrons_with_the_hole": 0.4, "correction_for_the_hole's_images_already_included_eV": 2.94}}, {"line": "O 1s", "atom": "O3", "which_is": "O in HCOOH, bonded to H and C", "atoms_like_it_with_itself": 1, "bond_lengths_ang": {"H": [1.0], "C": [1.28]}, "hydrogen_bonds": ["donated to F, 1.65 Å from the H"], "height_over_the_clean_face's_outermost_heavy_atom_ang": 1.0, "doubt": "Its energy was slow to settle, probably as electrons drifted into a level that the hole pulls down. So every functional's value may include some or all of that transfer, and a measured line may be split, or lie higher. ", "binding_energy_eV": {"r²SCAN": 541.4, "HSE06": 541.45, "PBEsol": 541.29}, "shifts": [{"from": "the substrate's own line", "eV": {"r²SCAN": 3.68, "HSE06": 3.73, "PBEsol": 3.55}, "initial-state_part_in_r²SCAN_eV": 2.51, "final-state_part_in_r²SCAN_eV": 1.17}, {"from": "free HCOOH's O bonded to H and C", "eV": {"r²SCAN": 0.65, "HSE06": 0.7, "PBEsol": 0.53}, "initial-state_part_in_r²SCAN_eV": 1.82, "final-state_part_in_r²SCAN_eV": -1.17}], "in_r²SCAN": {"bader_charge_without_and_with_the_hole_e": [-1.23, -0.72], "species'_gain_of_bader_electrons_with_the_hole": 0.15, "correction_for_the_hole's_images_already_included_eV": 3.08}}, {"line": "Al 2p3/2", "atom": "Al4", "which_is": "surface Al bonded to 4 O and F, and to O of the species", "atoms_like_it_with_itself": 1, "bond_lengths_ang": {"O": [1.83, 1.89, 1.94, 2.14], "F": [1.84], "species O": [1.89]}, "height_over_the_clean_face's_outermost_heavy_atom_ang": -1.7, "binding_energy_eV": {"r²SCAN": 81.95, "HSE06": 81.95, "PBEsol": 81.63}, "shifts": [{"from": "the substrate's own line", "eV": {"r²SCAN": 0.77, "HSE06": 0.75, "PBEsol": 0.7}, "initial-state_part_in_r²SCAN_eV": 0.59, "final-state_part_in_r²SCAN_eV": 0.18}], "in_r²SCAN": {"bader_charge_without_and_with_the_hole_e": [2.53, 3.0], "correction_for_the_hole's_images_already_included_eV": 2.72}}], "agreement_of_the_functionals": {"shifts_whose_sign_they_agree_on": 6, "shifts_whose_sign_they_disagree_on": 0, "their_mean_span": "0.16 eV, or 9% of the shifts' mean size"}, "clean_face's_top_atoms'_binding_energies_in_r²SCAN_eV": ["Al bonded to 2 F and 2 O, 1.0 Å deep: 81.18", "Al bonded to 2 F and 2 O, 2.4 Å deep: 81.94", "O bonded to 3 Al, 2.1 Å deep: 537.58", "O bonded to 3 Al, 2.3 Å deep: 538.76", "Al bonded to 2 F and 3 O, 1.5 Å deep: 81.08", "Al bonded to F and 4 O, 2.0 Å deep: 82.10", "Al bonded to 4 O and 2 F, 2.7 Å deep: 81.97", "Al bonded to 4 O, 2.9 Å deep: 80.53", "Al bonded to 4 O, 2.7 Å deep: 81.53"], "structure": {"about": "In Å, with z along the outward normal. The atoms with lines are numbered, and the rest of the species and the slab's nearest atoms follow.", "cell_ang": [[10.363, 0.0, 0.0], [-0.074, 10.699, 0.0], [0.0, 0.0, 24.0]], "atoms": ["O1 0.00 0.00 0.00", "C2 -0.03 0.82 0.92", "O3 0.25 2.07 0.92", "Al4 0.47 -0.14 -1.82", "H 0.56 2.54 0.09", "H -0.34 0.47 1.91", "F 1.05 3.97 -0.58", "O -1.02 -1.13 -2.24", "F 1.86 0.98 -1.39", "O 1.52 -1.71 -1.82", "O -0.70 1.29 -2.42", "O 1.43 0.12 -3.71", "Al -2.03 0.18 -2.87", "Al 2.78 1.16 -2.91", "Al 2.35 -1.51 -3.51", "Al -0.55 -2.61 -3.04", "Al 0.65 5.28 -1.61", "Al -0.13 2.70 -3.31", "O 0.86 -2.55 -4.12", "O -0.59 4.20 -2.57", "O 3.73 -0.36 -2.76", "O 1.65 2.73 -3.31", "Al 2.19 -3.20 -1.10"]}, "run_times": ["the ground state of a slab in VASP, in PBEsol and then r²SCAN and then HSE06, with its answer to a field (108 atoms): 875 s on 16 vCPUs (AMD EPYC).", "a core hole of a slab in VASP, in PBEsol and then r²SCAN and then HSE06, 4 runs (108 atoms): 334 to 732 s each on 16 vCPUs (AMD EPYC, Intel Xeon).", "a core hole of a slab in VASP, in r²SCAN and then HSE06 (108 atoms): 713 s on 16 vCPUs (AMD EPYC)."]}